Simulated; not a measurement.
{"formula": "AgCuIn2Se4", "space_group": "I-42m", "property": "surface energy and work function", "of": {"face": "(1 0 2)", "termination": "Se, with AgCuIn2Se2 at 0.13 Å beneath it as cut"}, "method": {"name": "r²SCAN+rVV10 on a slab", "program": "dft", "known_error": "In our r²SCAN tests, work functions were 0.2 eV too low on average and up to 0.7 (37 faces of 16 crystals), and five elements' mean surface energies within 21% of measurement; compounds' are untested."}, "notes": ["The surface stress is rough: in our test on one face of a metal, it went from 0.8 to 1.9 N/m with the mesh and the thickness.", "The cut breaks 4.0 In–Se (2.61 Å), 2.0 Ag–Se (2.62 Å) and 2.0 Cu–Se (2.40 Å) bonds per nm², for the two new faces together.", "The slab is bare and stoichiometric. A learned potential (PET-OMat) chose its cut and starting positions, from which r²SCAN+rVV10 relaxed it. A reconstruction may have been missed, and no other thickness was tried.", "The remaining notes are on the crystal's structure and ground state.", "r²SCAN+rVV10 puts Cu's and Ag's filled d levels too high, so such a compound's gap is typically 0.6 to 1.1 eV too narrow, and can close."], "caution": "Some of these results are doubtful; see the notes after them.", "structure": {"cell": {"a": 5.921, "c": 11.774}, "sites": [["Ag", "2a", 0, 0, 0], ["Cu", "2b", 0, 0, 0.5], ["In", "4d", 0, 0.5, 0.25], ["Se", "8i", 0.2338, 0.2338, 0.3825]], "relaxed_in": "r²SCAN+rVV10", "starting_structure": "a calculated one from the Alexandria database", "slab": {"atoms": 40, "thickness_A": 10.4, "surface_cell": {"a": 5.92, "b": 16.7, "gamma": 90.0}}}, "values": {"surface_energy_J_per_m2": 0.49, "work_function_eV": null, "tensile_surface_stress_averaged_over_directions_N_per_m": 0.5, "outer_atoms_move_out_from_slab_middle_A": {"Se": -0.01}}, "ground_state": {"method": "r²SCAN+rVV10", "program": "dft", "energy_above_hull_meV_per_atom": 6, "magnetic_order": "none"}, "notes_on_the_results": {"notes": ["The crystal has next to no gap, but the slab has one of 0.84 eV, and its Fermi level is taken at the middle of that. So its levels are unreliable, and aren't given as values."]}, "run_times": {"this_property": ["The learned potential PET-OMat, first guess at the structure, which DFT may not use (8 atoms): 9 s on 4 vCPUs (Intel Xeon).", "The learned potential PET-OMat, screening and relaxations of candidate slabs, 3 runs (at most 112 atoms): from 41 s (1 face) to 5.0 min (13 faces) on 16 vCPUs (AMD EPYC), summing to 6.5 min.", "r²SCAN+rVV10 relaxation in a fixed cell, 5 runs (cell with vacuum): from 1.9 min (40 atoms, 21 k-points, 6 steps) to 3.8 min (48 atoms, 28 k-points, 6 steps) on 16 vCPUs (AMD EPYC), summing to 13 min.", "r²SCAN+rVV10 single point, 9 runs: from 70 s (8 atoms, 1,280 k-points) to 2.8 min (48 atoms, 50 k-points, cell with vacuum) on 16 vCPUs, summing to 16 min.", "r²SCAN+rVV10 single point with band energies, 4 runs (cell with vacuum): from 2.6 min (48 atoms, 50 k-points, bands at 18 k-points) to 6.0 min (48 atoms, 50 k-points, bands at 22 k-points) on 16 vCPUs (AMD EPYC), summing to 15 min.", "Together these used 13 vCPU-hours.", "These runs were for 5 cuts of its faces together."]}}